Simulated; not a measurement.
{"formula": "LaAuAl3", "space_group": "I4mm", "property": "electron–phonon coupling and superconductivity", "method": {"name": "Harmonic phonons and their coupling to the electrons by linear response in PBEsol, with spin–orbit coupling, and then the isotropic Eliashberg equations, with an assumed μ* of 0.13, the conventional value (arXiv:cond-mat/9604124), which we take at the phonons' root mean square energy", "program": "dft", "known_error": "In our tests on 11 heavy superconductors it gave 0.4 to 3.4 times the measured transition temperatures, and typically 0.8 times."}, "notes": ["The mesh of phonons stands for a supercell 12 Å wide. The electrons' smearing of 0.4 eV, with which the phonons were calculated, can hide a weak charge-density wave. For the sums over the Fermi surface, the phonons and their coupling were interpolated onto a much denser mesh.", "A transition temperature of zero means that none was found down to 0.1 K.", "It's in PBEsol since we don't run r²SCAN's linear response with spin–orbit coupling."], "caution": "Some of these results are doubtful; see the notes after them.", "structure": {"cell": {"a": 4.367, "c": 10.931}, "sites": [["La", "2a", 0, 0, 0], ["Au", "2a", 0, 0, 0.3607], ["Al", "2a", 0, 0, 0.5903], ["Al", "4b", 0, 0.5, 0.2386]], "relaxed_in": "r²SCAN", "starting_structure": "a calculated one from the Materials Project"}, "values": {"electron_phonon_coupling_lambda": 0.2, "lambda_by_the_element_that_moves": {"La": 0.05, "Au": 0.06, "Al": 0.09}, "three_lowest_branches_share_of_lambda_percent": 33, "most_strongly_coupled_share_of_the_zone_that_gives_half_of_lambda_percent": 41, "superconducting_temperature_K": 0.0, "superconducting_temperature_at_other_mu_star_K": {"0.10": 0, "0.16": 0}, "superconducting_temperature_anisotropic_K": 0.0, "sommerfeld_coefficient_with_phonon_enhancement_mJ_per_K2_per_mol_of_formula_units": 3.5, "states_of_both_spins_at_fermi_level_per_eV_per_atom": 0.24, "plasma_energy_eV": 4.0, "root_mean_square_fermi_speed_1e6_m_per_s": 0.71, "coupling_weighted_logarithmic_mean_phonon_energy_meV": 15, "coupling_weighted_root_mean_square_phonon_energy_meV": 22, "lambda_times_mean_square_phonon_energy_meV2": 99, "phonon_energy_below_which_half_of_lambda_lies_meV": 13, "highest_phonon_energy_meV": 44}, "measured": ["The measured Sommerfeld coefficient is 3.24 mJ/K² per mole of formula units, from the heat capacity, on a polycrystal (Adroja et al., arXiv:1501.00286, 2015).", "A measured coefficient includes the enhancement of the electrons' mass by phonons and by spin fluctuations.", "Measured: Sommerfeld coefficient 0.648 mJ/(K² mol of atoms) (from the heat capacity, on a polycrystal)."], "ground_state": {"method": "r²SCAN", "program": "dft", "energy_above_hull_meV_per_atom": 0, "magnetic_order": "none"}, "notes_on_the_results": {"notes": ["The values aren't for the structure given, but for the one to which it relaxes again in PBEsol without spin–orbit coupling, where its volume is 1.9% smaller.", "With an eighth of the points on the mesh for the Fermi surface, λ comes out 2% higher. The full mesh's density of states is within 3% of the converged one. The phonons' own mesh wasn't refined. At q = (0.5, 0, 0.5) in the reciprocal axes of the cell that is given, where a distortion would double the primitive cell, the phonons are merely interpolated, so an instability there could be missed."]}, "run_times": {"this_property": ["PBEsol single point, 2 runs (5 atoms): 10 s (128 k-points) and 18 s (864 k-points) on 4 vCPUs (Intel Xeon).", "PBEsol relaxation (5 atoms, 400 k-points, 5 steps): 18 s on 4 vCPUs (Intel Xeon).", "PBEsol+SOC DFPT electron–phonon coupling with its ground state, Boltzmann resistivity and Eliashberg equations (5 atoms, 432 k-points, 16-point q-mesh, 8,192-point fine k- and q-mesh): 1.9 h on 60 vCPUs (Intel Xeon).", "Together these used 113 vCPU-hours."]}}